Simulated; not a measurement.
{"formula": "Zr2TiS6", "space_group": "C2/m", "property": "one free layer's structure and bands, and the energy to peel it off the crystal", "method": {"name": "r²SCAN+rVV10, with HSE06 for the gap that is marked so", "program": "dft", "known_error": "In our tests its exfoliation energies lay within the wide scatter of measurements for three crystals and 35% under the one measurement for a fourth, the gaps of 11 monolayers were on average a fifth narrower than tunnelling spectra give on a substrate (which itself narrows them), and the ionisation energies of three dichalcogenides were within 0.15 eV of the usual values on a substrate, so that with the narrow gaps their affinities came out 0.4 to 0.6 eV too large, while wide-gap BN's ionisation energy was 1.5 eV too small. Those tests were all without HSE06."}, "notes": ["Here k is in the reciprocal vectors of the layer's cell.", "The layer's values leave out spin–orbit coupling.", "The shortest contact between the crystal's layers is S–S.", "The layer was relaxed with about 14 Å of vacuum between its images, keeping its symmetry, and wasn't tested for distortions or unstable vibrations. Its cell is converged to about 0.3% by its stress, with any steps made between relaxations in fixed cells.", "The space group and the ground state are the bulk crystal's, as are the sizes of the errors in the later notes, though their warnings about the method hold for the layer too."], "caution": "Some of these results are doubtful; see the notes after them.", "structure": {"free_layer": {"layer_group_in_its_standard_setting": "c2/m11", "cell": {"a": 3.594, "b": 9.5, "gamma": 100.9}, "columns": ["element", "x", "y", "height_Å"], "atoms": [["Zr", 0.6643, 0.3286, -0.04], ["Zr", 0.3357, 0.6714, 0.04], ["Ti", 0.0, 0.0, 0.0], ["S", 0.2234, 0.4468, -1.476], ["S", 0.8939, 0.7879, -1.408], ["S", 0.5497, 0.0993, -1.403], ["S", 0.4503, 0.9007, 1.403], ["S", 0.1061, 0.2121, 1.408], ["S", 0.7766, 0.5532, 1.476]], "relaxed_in": "r²SCAN+rVV10"}, "bulk_crystal": {"cell": {"a": 13.212, "b": 3.594, "c": 8.53, "beta": 105.11}, "sites": [["Zr", "4i", 0.3338, 0, 0.6734], ["Ti", "2a", 0, 0, 0], ["S", "4i", 0.0252, 0, 0.2927], ["S", "4i", 0.3074, 0, 0.3625], ["S", "4i", 0.3699, 0, 0.9804]], "relaxed_in": "r²SCAN+rVV10", "starting_structure": "a calculated one from the Alexandria database"}}, "values": {"exfoliation_energy_meV_per_Å2": 18.7, "exfoliation_energy_meV_per_atom": 70, "exfoliation_energy_from_a_better_stacking_meV_per_Å2": 18.9, "layer_band_gap_eV": 0.95, "layer_gap_is_direct": null, "layer_least_direct_gap_eV": 0.97, "layer_least_direct_gap_at": "Γ", "layer_band_gap_hse06_eV": 1.51, "layer_ionisation_energy_eV": 6.57, "layer_electron_affinity_eV": 5.63, "layer_magnetic_order": "none", "layer_thickness_between_outermost_nuclei_Å": 2.95, "layer_strain_when_freed_percent": 0.0, "layer_spacing_in_the_crystal_Å": 5.83, "shortest_contact_between_layers_Å": 3.56}, "ground_state": {"method": "r²SCAN+rVV10", "program": "dft", "energy_above_hull_meV_per_atom": 19, "magnetic_order": "none"}, "notes_on_the_results": {"notes": ["By an estimate from runs of rigid layers, the crystal would gain 0.2 meV/Å² by sliding its layers to another stacking.", "The layer's gap comes out indirect, with its valence top at Γ and its conduction bottom at k = (0, 0.5), but by under 0.1 eV, too little for the method to settle.", "In HSE06, by the DFT code, at the same positions and without spin–orbit coupling, the layer's gap is 1.51 eV, direct or nearly so. The crystal's gap in HSE06 is 1.30 eV.", "The remaining notes are on the crystal's structure and ground state.", "At its size, the gap in r²SCAN+rVV10 is typically 20 to 40% too narrow, by our tests, and can be under half the real one."]}, "run_times": {"this_property": ["r²SCAN+rVV10 single point, 9 runs (9 atoms, 252 k-points): 7 to 15 s each on 16 vCPUs (AMD EPYC), summing to 93 s.", "r²SCAN+rVV10 single point, 2 runs (9 atoms, 36 k-points, cell with vacuum): 15 to 16 s each on 4 vCPUs (AMD EPYC).", "r²SCAN+rVV10 relaxation in a fixed cell, 3 runs (9 atoms, 36 k-points, cell with vacuum): from 9 s to 12 s (both of those: 5 steps) on 16 vCPUs (AMD EPYC), summing to 32 s.", "r²SCAN+rVV10 single point with band energies, 2 runs (9 atoms, 36 k-points, cell with vacuum): 11 s (bands at 32 k-points) and 16 s (bands at 98 k-points) on 16 vCPUs (AMD EPYC).", "HSE06 single point with band energies (9 atoms, 20 k-points, bands at 4 k-points): 28 s on 32 vCPUs (AMD EPYC).", "HSE06 single point with band energies (9 atoms, 96 k-points, bands at 5 k-points): 28 s on 16 vCPUs (AMD EPYC).", "Together these used 65 vCPU-minutes."]}}